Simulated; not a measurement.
{"series": "Capture at the levels of Mg_Zn–N_O in crystalline InGaZnO₄, with Ga and Zn ordered in rows", "what_changes": "the charge", "about": "These values are gathered from the members' own records, and the series may have further members that aren't given here. A pair of members is compared in the methods that have both. The methods disagree on it if two put it in opposite orders, each by more than any stated margin, and it's otherwise too close to tell if one is within that margin. Signs are counted likewise. A percentage is null where the mean size is within the margin. Agreement between methods doesn't show that they're right.", "quantities": [{"quantity": "the level above the valence band, in eV", "methods_and_checks": ["DFT, in supercells of 120 to 224 sites, with the screened hybrid HSE06, r²SCAN with 1/ε∞ of exact exchange (DD-r²SCAN), the middle-range hybrid HISS and plain r²SCAN. Each has its own band edges and its own curves, along the line between the two charges' minima. A small v is a vacancy. HSE06's levels passed their lab check, missing 55 measured ones, mostly in Si, Ge and GaN, by 0.13 eV on average (10% of the gap), while HISS's and r²SCAN's failed it. HSE06's differences within a host missed by 0.14 eV, nearly their own mean size, its only three in oxides were about 0.4 eV too shallow, and no gate oxide or silicon nitride was checked."], "members": [{"member": "(+3/+2)", "note": "It lies on site 1 of O's 4 kinds (2 Ga and 2 Zn at a mean 1.99 Å in the crystal). +3 is never the stable charge. +2 is never the stable charge. Its own record has further notes. It's outside the gap in r²SCAN.", "HSE06": 0.79, "DD-r²SCAN": 1.41, "HISS": 1.37, "r²SCAN": -0.13}, {"member": "(0/-1)", "note": "It lies on site 3 of O's 4 kinds (2 Ga and 2 Zn at a mean 2.03 Å in the crystal). Its own record has further notes.", "HSE06": 2.06, "DD-r²SCAN": 2.78, "HISS": 2.71, "r²SCAN": 1.2}], "agreement": {"margin": 0.03, "all methods": {"on_each_pair's_order": {"disagree": 0}}, "DD-r²SCAN against HSE06": {"on_each_member's_sign": {"disagree": 0}, "on_each_pair's_order": {"disagree": 0}, "mean_difference": 0.67, "mean_absolute_difference_as_percent_of_the_mean_size": 47.0, "mean_absolute_difference_in_changes_between_members_as_percent_of_their_mean_size": 7.9}, "HISS against HSE06": {"on_each_member's_sign": {"disagree": 0}, "on_each_pair's_order": {"disagree": 0}, "mean_difference": 0.615, "mean_absolute_difference_as_percent_of_the_mean_size": 43.2, "mean_absolute_difference_in_changes_between_members_as_percent_of_their_mean_size": 5.5}, "r²SCAN against HSE06": {"on_each_pair's_order": {"disagree": 0}, "mean_difference": -0.89, "mean_absolute_difference_as_percent_of_the_mean_size": 62.5, "mean_absolute_difference_in_changes_between_members_as_percent_of_their_mean_size": 4.7}}}, {"quantity": "the mean of the two charges' relaxation energies, in eV", "methods_and_checks": ["DFT, in supercells of 120 to 224 sites, with the screened hybrid HSE06, r²SCAN with 1/ε∞ of exact exchange (DD-r²SCAN), the middle-range hybrid HISS and plain r²SCAN. Each has its own band edges and its own curves, along the line between the two charges' minima. A small v is a vacancy. These missed their lab check: 20 in HSE06, mostly in GaN, were too large by 0.17 eV on average (53% of their mean), as an offset and not a factor, though changes within a host were good to 28%."], "members": [{"member": "(+3/+2)", "note": "It lies on site 1 of O's 4 kinds (2 Ga and 2 Zn at a mean 1.99 Å in the crystal). +3 is never the stable charge. +2 is never the stable charge. Its own record has further notes. r²SCAN's rests on an extended curve.", "HSE06": 1.44, "DD-r²SCAN": 1.55, "HISS": 1.63, "r²SCAN": 1.24}, {"member": "(0/-1)", "note": "It lies on site 3 of O's 4 kinds (2 Ga and 2 Zn at a mean 2.03 Å in the crystal). Its own record has further notes.", "HSE06": 1.19, "DD-r²SCAN": 1.28, "HISS": 1.33, "r²SCAN": 1.01}], "agreement": {"margin": 0.03, "all methods": {"on_each_member's_sign": {"disagree": 0}, "on_each_pair's_order": {"disagree": 0}}, "DD-r²SCAN against HSE06": {"on_each_member's_sign": {"disagree": 0}, "on_each_pair's_order": {"disagree": 0}, "mean_difference": 0.1, "mean_absolute_difference_as_percent_of_the_mean_size": 7.6, "mean_absolute_difference_in_changes_between_members_as_percent_of_their_mean_size": 8.0}, "HISS against HSE06": {"on_each_member's_sign": {"disagree": 0}, "on_each_pair's_order": {"disagree": 0}, "mean_difference": 0.165, "mean_absolute_difference_as_percent_of_the_mean_size": 12.5, "mean_absolute_difference_in_changes_between_members_as_percent_of_their_mean_size": 20.0}, "r²SCAN against HSE06": {"on_each_member's_sign": {"disagree": 0}, "on_each_pair's_order": {"disagree": 0}, "mean_difference": -0.19, "mean_absolute_difference_as_percent_of_the_mean_size": 14.4, "mean_absolute_difference_in_changes_between_members_as_percent_of_their_mean_size": 8.0}}}, {"quantity": "the classical barrier to capturing an electron, in eV, where the level is in the gap and the curves give one under 2.5", "methods_and_checks": ["DFT, in supercells of 120 to 224 sites, with the screened hybrid HSE06, r²SCAN with 1/ε∞ of exact exchange (DD-r²SCAN), the middle-range hybrid HISS and plain r²SCAN. Each has its own band edges and its own curves, along the line between the two charges' minima. A small v is a vacancy. These missed their lab check: half of 16 in HSE06 were 0.12 to 2.3 eV where the measured activation energy is under 0.09, so a high one doesn't show that the real capture is slow."], "members": [{"member": "(+3/+2)", "note": "It lies on site 1 of O's 4 kinds (2 Ga and 2 Zn at a mean 1.99 Å in the crystal). +3 is never the stable charge. +2 is never the stable charge. Its own record has further notes. HSE06's rests on an extended curve.", "HSE06": 0.08}, {"member": "(0/-1)", "note": "It lies on site 3 of O's 4 kinds (2 Ga and 2 Zn at a mean 2.03 Å in the crystal). Its own record has further notes.", "HSE06": 0.01, "DD-r²SCAN": 0.0, "HISS": 0.0, "r²SCAN": 0.06}]}, {"quantity": "the classical barrier to capturing a hole, in eV, where the level is in the gap and the curves give one under 2.5", "methods_and_checks": ["DFT, in supercells of 120 to 224 sites, with the screened hybrid HSE06, r²SCAN with 1/ε∞ of exact exchange (DD-r²SCAN), the middle-range hybrid HISS and plain r²SCAN. Each has its own band edges and its own curves, along the line between the two charges' minima. A small v is a vacancy. These missed their lab check: half of 16 in HSE06 were 0.12 to 2.3 eV where the measured activation energy is under 0.09, so a high one doesn't show that the real capture is slow."], "members": [{"member": "(+3/+2)", "note": "It lies on site 1 of O's 4 kinds (2 Ga and 2 Zn at a mean 1.99 Å in the crystal). +3 is never the stable charge. +2 is never the stable charge. Its own record has further notes.", "HSE06": 0.07, "DD-r²SCAN": 0.0, "HISS": 0.01}, {"member": "(0/-1)", "note": "It lies on site 3 of O's 4 kinds (2 Ga and 2 Zn at a mean 2.03 Å in the crystal). Its own record has further notes. DD-r²SCAN's and r²SCAN's rest on an extended curve.", "r²SCAN": 0.02}]}]}